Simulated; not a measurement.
{"formula": "Rb2CdNiCl6", "space_group": "R-3m", "property": "magnetic ground state among collinear orders", "method": {"name": "r²SCAN+U+rVV10 (U = 2.4 eV on Ni)", "program": "dft", "known_error": "On oxides and halides with a U in our tests, it told rightly whether a magnet has a net moment or is an antiferromagnet in 158 of 184, missed measured ordered moments by 0.3 μB on average, and gave an order to 10 of 11 that really have none. Its competing phases and elements may have used any of our builds. Put on one zero, their energies agreed within 0.13 meV per atom in nine of ten, but about one magnetic run in fifty ended in another state."}, "notes": ["The moments are spins alone, and a site's is that within a sphere whose radius is about 0.4 of its atom's shortest bond.", "A label such as Ni1 counts that element's sites, in the structure's order.", "In our tests on five chlorides and bromides, the gap in r²SCAN with a U was up to 1.5 eV too narrow."], "caution": "Some of these results are doubtful; see the notes after them.", "values": {"magnetic_order": "antiferromagnetic", "kind_of_order_is_decided_in_this_method": true, "net_moment_μB_per_formula_unit": 0.0, "site_moments_μB": {"Ni1": [1.67, -1.67], "Ni2": [1.68, -1.68], "Cl1": [0.04, -0.04], "Cl2": [0.03, -0.03]}, "list_of_orders": [{"order": "the ground state's order (spins opposed in 2/3 of the Ni1–Ni1 pairs at 7.06 Å, 2/3 of the Ni2–Ni2 pairs at 7.06 Å and 1/3 of the Ni1–Ni2 pairs at 7.21 Å)", "energy_meV_per_magnetic_atom": -4.8}, {"order": "spins opposed in 2/3 of the Ni1–Ni1 pairs at 7.06 Å, 2/3 of the Ni2–Ni2 pairs at 7.06 Å and half of the Ni1–Ni2 pairs at 7.21 Å", "energy_meV_per_magnetic_atom": -4.7}, {"order": "spins opposed in 2/3 of the Ni1–Ni1 pairs at 7.06 Å, 2/3 of the Ni2–Ni2 pairs at 7.06 Å and 2/3 of the Ni1–Ni2 pairs at 7.21 Å", "energy_meV_per_magnetic_atom": -4.6}, {"order": "parallel spins", "energy_meV_per_magnetic_atom": 0}]}, "structure": {"cell": {"a": 7.063, "c": 35.708}, "sites": [["Rb", "6c", 0, 0, 0.1259], ["Rb", "6c", 0, 0, 0.2914], ["Cd", "6c", 0, 0, 0.413], ["Ni", "3a", 0, 0, 0], ["Ni", "3b", 0, 0, 0.5], ["Cl", "18h", 0.1623, 0.8377, 0.4604], ["Cl", "18h", 0.1595, 0.8405, 0.0391]], "relaxed_in": "r²SCAN+U+rVV10 (U = 2.4 eV on Ni)", "starting_structure": "a calculated one from the Alexandria database"}, "ground_state": {"method": "r²SCAN+U+rVV10", "program": "dft", "energy_above_hull_meV_per_atom": 28}, "notes_on_the_results": {"notes": ["By their coarse meshes of k-points, the list's energies can be several meV off.", "Spins are opposed in 2/3 of the Ni1–Ni1 pairs at 7.06 Å and in 2/3 of the Ni2–Ni2 pairs at 7.06 Å. The spins form alternating (012) layers, 5.8 Å apart. With its spins parallel, the net moment is 2.00 μB per formula unit, which counts the spin outside the spheres too.", "This is the lowest state found from eight collinear starts. The list's distances and energies, per Ni, are from rougher runs with fewer k-points, on the structure relaxed from parallel spins. With the full k-points, and relaxed only where that promised a gain, this state lies 4.8 meV per Ni below parallel spins. Relaxing this order promised next to no gain, so its structure is the one to which the parallel start relaxed. The list leaves out further states, from −3.9 up."]}}